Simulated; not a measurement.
{"formula": "Na4SbI", "space_group": "I4_1/amd", "property": "relaxed structure and formation energy", "method": {"name": "r²SCAN+rVV10", "program": "dft"}, "notes": ["A learned potential took the relaxation's first steps, and DFT finished it. No distortion of lower symmetry was looked for, except any that an order of spins or orbitals brings, so the crystal may be unstable against one.", "The values with spin–orbit coupling rest on a further run, with no atom moved. All the others leave it out.", "The hull is built from a list of measured and predicted phases of these elements, in the same method. Most of those were relaxed by a learned potential and then loosely by DFT, which in a few left the potential's cell as it was.", "The formation energy is relative to bcc Na, rhombohedral Sb and solid I₂.", "Our list of phases has no other structure of this formula, so none was compared.", "Without spin–orbit coupling, a narrow gap in r²SCAN+rVV10 of a compound of Sb, Te, Hg or Tl can be too wide as well as too narrow."], "structure": {"origin_choice": 2, "cell": {"a": 7.393, "c": 14.823}, "sites": [["Na", "16f", 0.2203, 0, 0], ["Sb", "4a", 0, 0.75, 0.125], ["I", "4b", 0, 0.25, 0.375]], "relaxed_in": "r²SCAN+rVV10", "before_relaxation": {"source": "a calculated one from the Alexandria database", "space_group": "I4_1/amd", "origin_choice": 2, "cell": {"a": 7.54, "c": 14.979}, "sites": [["Na", "16f", 0.2174, 0, 0], ["Sb", "4a", 0, 0.75, 0.125], ["I", "4b", 0, 0.25, 0.375]]}}, "values": {"formation_energy_eV_per_atom": -0.81, "energy_above_hull_meV_per_atom": 54, "cohesive_energy_eV_per_atom": 2.27, "band_gap_eV": 1.18, "gap_is_direct": false, "least_direct_gap_eV": 1.32, "density_g_per_cm3": 2.79, "volume_Å3_per_atom": 33.76, "magnetic_order": "none", "formation_energy_with_spin_orbit_eV_per_atom": -0.806, "band_gap_with_spin_orbit_eV": 1.14, "least_direct_gap_with_spin_orbit_eV": 1.21, "dimensions_of_bonding": 3, "is_polar": false, "nearest_neighbours_Å": {"Na–Sb": 3.08, "Na–I": 3.34}, "neighbours": {"Na": "2 Sb at 3.08 Å, 5 Na (1 at 3.26, 2 at 3.70 and 2 at 3.72 Å) and 2 I at 3.34 Å", "Sb": "8 Na at 3.08 Å [cube]", "I": "8 Na at 3.34 Å [INa₈ cube]"}, "lowest_mixture_of_other_formulas": [{"formula": "Na3Sb", "space_group": "P6_3/mmc", "share_of_atoms": 0.667, "formation_energy_eV_per_atom": -0.56, "structure_is_from": "the Materials Project"}, {"formula": "NaI", "space_group": "Fm-3m", "share_of_atoms": 0.333, "formation_energy_eV_per_atom": -1.472, "structure_is_from": "the Materials Project"}], "energy_above_that_mixture_meV_per_atom": 54}, "notes_on_the_results": {"notes": ["No moments survive from a start with parallel spins.", "The band gap is indirect, from a point near k = (0.33, 0.33, 0) to Γ. The least direct gap lies at Γ. Here k is in the reciprocal axes of the conventional cell."], "on_the_method": {"known_error": "On compounds with a large volume per atom in our tests, it missed measured formation enthalpies by 0.06 eV per atom and volumes by 1.7% on average. Its competing phases and elements may have used any of our builds. Put on one zero, their energies agreed within 0.13 meV per atom in nine of ten, but about one magnetic run in fifty ended in another state."}}, "run_times": {"relaxation_and_ground_state": ["The learned potential PET-MAD, first guess at the structure, which DFT may not use (12 atoms): 12 s on 4 vCPUs (AMD EPYC).", "r²SCAN+rVV10 single point, 3 runs (12 atoms): from 3 s (16 k-points) to 7 s (5×5×5 k-mesh) on 4 vCPUs (AMD EPYC), summing to 17 s.", "r²SCAN+rVV10 relaxation (12 atoms, 3×3×3 k-mesh, 5 steps): 8 s on 4 vCPUs (AMD EPYC).", "r²SCAN+rVV10 single point with band energies (12 atoms, 3×3×3 k-mesh, bands at 41 k-points): 12 s on 16 vCPUs (Intel Xeon).", "r²SCAN+rVV10 single point with band energies (12 atoms, 3×3×3 k-mesh, bands at 11 k-points): 5 s on 4 vCPUs (AMD EPYC).", "r²SCAN+rVV10+SOC single point with band energies (12 atoms, 16 k-points, bands at 9 k-points): 6 s on 16 vCPUs (AMD EPYC).", "Together these used 7.6 vCPU-minutes."]}}